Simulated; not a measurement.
{"formula": "LuWO4Cl", "space_group": "P-1", "property": "surface energy and band edges", "of": {"face": "(1 1 1)", "termination": "LuO, with OCl at 0.19 Å beneath it as cut"}, "method": {"name": "r²SCAN on a slab, with HSE06 for the band edges that are marked so", "program": "dft", "known_error": "In our tests on ten faces, ionisation energies were on average 0.4 eV off in HSE06 and 0.8 in r²SCAN, and up to 1.1 and 1.7 too low (MgO), and seven faces' affinities 0.3 and 0.4 eV off on average, and up to 0.9 and 1.2; the surface energy is untested."}, "notes": ["The cut breaks 7.8 Lu–O (2.25 to 2.36 Å) bonds per nm², for the two new faces together.", "The slab is bare and stoichiometric. A learned potential (PET-OMat) chose its cut and starting positions, from which r²SCAN relaxed it, with its middle held. A reconstruction may have been missed.", "The values leave out spin–orbit coupling.", "The remaining notes are on the crystal's structure and ground state.", "In a wide-gap oxide of Ti, V, Nb, Ta, Mo or W, the gap in r²SCAN is typically 0 to 15% below the measured edge of absorption, by our tests."], "caution": "Some of these results are doubtful; see the notes after them.", "values": {"surface_energy_J_per_m2": null, "ionisation_energy_eV": 7.05, "electron_affinity_eV": 3.18, "ionisation_energy_hse06_eV": 7.62, "electron_affinity_hse06_eV": 2.83, "gap_at_face_eV": 3.87, "tensile_surface_stress_averaged_over_directions_N_per_m": -0.1, "outer_atoms_move_out_from_slab_middle_A": {"O": -0.19, "Lu": -0.48}}, "structure": {"cell": {"a": 5.891, "b": 6.51, "c": 6.862, "alpha": 73.56, "beta": 76.96, "gamma": 70.64}, "sites": [["Lu", "2i", 0.2422, 0.2008, 0.3679], ["W", "2i", 0.3814, 0.3561, 0.7644], ["O", "2i", 0.0909, 0.5218, 0.701], ["O", "2i", 0.3594, 0.252, 0.0319], ["O", "2i", 0.4182, 0.4749, 0.3116], ["O", "2i", 0.4746, 0.1294, 0.6313], ["Cl", "2i", -0.0015, 0.0329, 0.7293]], "relaxed_in": "r²SCAN", "starting_structure": "a calculated one from the Materials Project", "slab": {"atoms": 70, "thickness_A": 23.0, "surface_cell": {"a": 7.19, "b": 7.97, "gamma": 63.6}}}, "ground_state": {"method": "r²SCAN", "program": "dft", "energy_above_hull_meV_per_atom": 0, "magnetic_order": "none"}, "notes_on_the_results": {"notes": ["Relaxed in a learned potential, the crystal would itself distort in this face's cell. That may have lowered the surface energy by up to 0.57 J/m², so it isn't given as a value. The slab's free planes may have distorted too, so its other values are less sure."]}, "run_times": {"this_property": ["The learned potential PET-OMat, first guess at the structure, which DFT may not use (14 atoms): 13 s on 4 vCPUs (AMD EPYC).", "The learned potential PET-OMat, screening and relaxations of candidate slabs, 3 runs (at most 128 atoms): from 96 s (1 face) to 7.6 min (14 faces) on 16 vCPUs (AMD EPYC), summing to 11 min.", "r²SCAN relaxation in a fixed cell, 6 runs (9 k-points, cell with vacuum): from 24 s (28 atoms, 8 steps) to 40 s (42 atoms, 9 steps) on 16 vCPUs (AMD EPYC), summing to 2.9 min.", "r²SCAN single point, 6 runs (cell with vacuum): from 15 s (28 atoms, 12 k-points) to 31 s (70 atoms, 9 k-points) on 16 vCPUs (AMD EPYC), summing to 2.0 min.", "r²SCAN single point, 6 runs: from 20 s (14 atoms, 54 k-points) to 34 s (42 atoms, 4 k-points, cell with vacuum) on 4 vCPUs (AMD EPYC), summing to 2.5 min.", "r²SCAN single point with band energies, 3 runs (cell with vacuum): from 32 s (42 atoms, 12 k-points, bands at 29 k-points) to 67 s (70 atoms, 9 k-points, bands at 20 k-points) on 16 vCPUs (AMD EPYC), summing to 2.3 min.", "r²SCAN single point with band energies, 2 runs (14 atoms, bands at 1 k-point): 11 s (24 k-points) and 12 s (36 k-points) on 4 vCPUs (AMD EPYC).", "HSE06 single point with band energies (14 atoms, 24 k-points, bands at 7 k-points): 15 s on 16 vCPUs (AMD EPYC).", "HSE06 single point, 3 runs (cell with vacuum): from 42 s (28 atoms, 6 k-points) to 55 s (42 atoms, 4 k-points) on 16 vCPUs (AMD EPYC), summing to 2.4 min.", "Together these used 5.8 vCPU-hours.", "These runs were for 3 cuts of its faces together."]}}